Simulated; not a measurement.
{"material": "amorphous Si₄₁Ge₁₇Te₄₂", "nominal_atomic_percent": {"Ge": 17.0, "Si": 41.0, "Te": 42.0}, "how_its_cells_were_made": "A learned potential (a NEP) cooled 6 melts of about 100 atoms (starting temperature 1200 K) at 0.7 K/ps, under 0.3 GPa, and another, PET-MAD, annealed them. VASP, in r²SCAN+rVV10 without spin, then relaxed each glass's atoms and volume at 0 K. The melts were cooled under a load, which was chosen to bring six trial glasses near their measured densities. So fast a quench leaves more disorder than a real glass has, and the composition may really crystallise or unmix.", "cell": "Number 5 of 6. One cell's values scatter about the glass's.", "atoms_in_the_cell": {"Ge": 17, "Si": 41, "Te": 42}, "structure": {"method": "A learned potential's quench, last relaxed in r²SCAN+rVV10 by our DFT code.", "cubic_cell_side_angstrom": 14.26, "positions_angstrom": {"Ge": [[5.64, 13.15, 10.4], [14.12, 12.42, 1.55], [12.74, 5.49, 4.72], [0.87, 1.7, 10.55], [10.46, 13.2, 12.82], [10.31, 13.6, 2.74], [9.5, 7.47, 8.01], [2.06, 10.95, 5.85], [5.82, 10.02, 7.49], [1.06, 8.67, 6.51], [5.26, 7.64, 4.01], [8.11, 5.43, 12.92], [1.28, 9.09, 9.05], [10.1, 12.9, 10.24], [14.19, 7.98, 10.79], [7.86, 13.77, 9.36], [7.45, 4.55, 10.52]], "Si": [[11.98, 13.66, 8.86], [11.45, 6.05, 10.91], [12.76, 13.48, 5.24], [4.47, 10.19, 13.4], [3.93, 9.42, 2.84], [1.56, 3.99, 7.62], [9.08, 7.44, 5.61], [0.55, 12.81, 6.31], [5.94, 11.07, 11.65], [9.7, 5.06, 2.7], [13.03, 0.61, 10.59], [8.32, 1.89, 1.4], [4.49, 0.78, 11.35], [11.82, 8.41, 10.88], [4.82, 7.88, 13.62], [1.1, 8.3, 12.84], [7.58, 9.69, 10.55], [8.48, 9.19, 12.59], [10.81, 9.02, 12.95], [1.89, 0.58, 6.6], [9.21, 10.86, 9.34], [4.26, 2.1, 9.41], [7.22, 7.57, 13.7], [11.52, 3.28, 13.07], [3.07, 7.13, 12.23], [2.08, 10.81, 3.48], [2.11, 1.9, 8.55], [10.55, 5.42, 12.98], [4.09, 0.96, 5.62], [2.42, 4.04, 4.44], [5.69, 1.92, 12.96], [3.28, 5.04, 6.34], [13.57, 12.07, 8.21], [10.14, 7.22, 2.01], [2.91, 4.75, 12.1], [10.84, 9.25, 8.93], [5.44, 1.97, 7.38], [11.43, 7.19, 0.01], [0.74, 3.84, 11.68], [13.77, 5.59, 10.64], [4.31, 11.65, 6.41]], "Te": [[2.26, 13.16, 2.59], [0.51, 11.35, 10.26], [10.16, 5.08, 8.91], [11.29, 10.98, 0.12], [7.88, 11.86, 7.41], [3.46, 7.29, 1.42], [7.67, 4.37, 1.2], [13.98, 7.08, 0.37], [7.89, 8.39, 1.79], [3.64, 7.55, 6.32], [3.65, 8.4, 10.09], [10.62, 1.51, 0.39], [0.56, 2.63, 5.54], [10.75, 12.04, 4.87], [5.44, 13.27, 4.79], [3.7, 12.78, 8.62], [13.72, 5.27, 8.14], [8.69, 5.01, 5.01], [13.93, 3.2, 13.87], [11.95, 4.04, 2.63], [11.2, 8.09, 4.17], [8.67, 1.35, 3.81], [4.03, 2.37, 3.45], [12.48, 9.97, 7.14], [1.95, 10.61, 13.5], [13.96, 10.17, 3.06], [7.9, 11.57, 13.26], [4.3, 4.62, 9.97], [11.31, 2.45, 10.68], [0.94, 5.73, 3.35], [7.91, 1.48, 7.62], [4.29, 3.8, 14.02], [13.15, 13.55, 12.66], [12.89, 0.33, 2.99], [5.68, 4.42, 6.78], [7.88, 2.14, 11.77], [7.27, 9.24, 5.2], [2.24, 0.26, 12.29], [6.31, 0.51, 0.71], [7.13, 7.58, 9.17], [5.37, 10.95, 1.42], [11.89, 1.03, 6.91]]}}, "density": {"method": "The volume that VASP's r²SCAN+rVV10 gave after the learned potential's quench.", "known_error": "It was about 4% under the measured density in 32 chalcogenide glasses and films.", "g_per_cm3": 4.44}, "thermal_conductivity": {"method": "Calculated by the harmonic theory of Allen and Feldman, in r²SCAN+rVV10 without spin, by our plane-wave PAW DFT code. That relaxed the cell's atoms again at its volume, to 0.003 eV/Å, and found its force constants by perturbation theory, at 300 eV and Γ. They were interpolated to 4×4×4 wavevectors, with the long-ranged forces of the Born charges. A mode's diffusivity sums its couplings to the others by the heat flux, and we gave that sum's delta function a Gaussian's standard deviation of 0.48 meV, which is four spacings of the lower half of the modes. The modes have Bose–Einstein statistics, and the structure is frozen at every temperature. Anharmonicity, the long free paths of sound waves, any electrons' heat and a film's interfaces are left out.", "known_error": "It usually reads low, and it failed its check on changes. For about 35 chalcogenide glasses and films at room temperature, it gave a median of about 0.75 of the measured value, and 0.6 to 1.15 for eight in ten. Most bulk selenides read about 0.7, as did Ge₂Sb₂Te₅, the best-measured film, while one laboratory's films and two Te-rich glasses mostly read high. It followed the changes among bulk Ge–Ga–Se glasses, but among like tellurides it did worse than assuming none. Other temperatures are unchecked, and many such glasses soften or crystallise below 600 K.", "at_300_k_w_per_m_k": 0.176, "along_x_y_and_z_at_300_k_w_per_m_k": [0.199, 0.169, 0.16], "by_temperature_w_per_m_k": {"100 K": 0.153, "150 K": 0.165, "200 K": 0.171, "250 K": 0.174, "300 K": 0.176, "400 K": 0.178, "500 K": 0.179, "600 K": 0.18}}, "dielectric_response": {"method": "Perturbation theory in r²SCAN+rVV10 by our DFT code, on one shifted k-point, with the ions' part from the harmonic modes at Γ. One soft mode can dominate that part in a cell.", "known_error": "These weren't checked against measurements, and defect levels in a quenched cell's gap can inflate them. In 99 chalcogenide cells the electronic constant was a median 6% above that of a method in VASP, and the static one 9%. In this cell, the program warned that the k-points may be too few for this response.", "electronic_dielectric_constant": 12.9, "static_dielectric_constant": 18.2, "mean_born_charges_e": {"Ge": 1.27, "Si": 0.87, "Te": -1.36}}, "run_times": ["r²SCAN+rVV10 relaxation, perturbation theory with a field and Allen–Feldman sums in our DFT code (100 atoms): 719 s on 16 vCPUs (AMD EPYC)."]}